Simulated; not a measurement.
{"material": "amorphous Hf₀.₅Si₀.₅O₁.₇₁N₀.₁₉ on 4H-SiC", "family": "amorphous insulators on GaN and silicon carbide", "design": {"channel": "4H-SiC", "host": "Hf", "guest": "Si", "share": 0.5, "nitrogen": 0.1}, "what": "one periodic stack of amorphous Hf₀.₅Si₀.₅O₁.₇₁N₀.₁₉ and 4H-SiC(0001), with two interfaces", "formula": "Hf18C120H24N8O72Si138", "method": "Quenched from the melt with the learned potential PET-MAD, and partly relaxed in r²SCAN with the channel's inner planes held. The barriers use this stack's line-up, HSE06 edges for the channel, and dielectric-dependent PBE0 edges for the vibrating glass. The channel is two mirrored halves, whose backs are capped with hydrogen and face each other across a gap.", "check_against_measurements": {"summary": "Barriers for holes were compared with 18 photoemission values from three groups, mostly of simple oxides on GaN. A change of insulator within one group's values was 0.63 eV off, against 1.03 eV for predicting no change, but among the metal oxides alone it was hardly better than predicting no change. Barriers for electrons failed the same check (1.6 eV off, no better than no change), and oxynitrides, the interface's own dipole and the other properties are unchecked.", "properties": {"barrier for holes": {"bar": "missed, with an error in a change of 0.63 eV, where 0.5 was allowed and predicting no change gives 1.03", "least_change_taken_as_resolved": "0.65 eV"}}, "failed": {"barrier for electrons": "an error in a change of 1.63 eV, against a bar of 0.50 and 1.60 for predicting no change"}}, "known_limit": "Against 12 measured cases on GaN and SiC, ten of this method's conduction edges were within about 0.8 eV, as often high as low. MgO's was about 3 eV too low, and that of an oxide of Al and Ti 1.5 eV too high. So a change in the barrier for electrons between insulators was no better than predicting none.", "caveats": ["By our own rule, a cell is partly crystallised if its cations' strongest Bragg peak is over half a perfect crystal's. Glassy ones have 0.15 to 0.4 of it, and some lie between.", "The hybrid's gaps of these glasses can miss those of real films by about 2 eV either way. Silica's is 9.9 eV against a measured 8.9 (Afanas'ev and Stesmans, 2000), and MgO's barriers on GaN are 2.3 eV for holes and 0.1 for electrons, against a measured 1.2 and 2.8 (Supardan and colleagues, 2019)."], "against_photoemission": "This very pair wasn't compared. In the check's Al₂Hf₂O₇ on 4H-SiC, the insulator's conduction edge over the channel's valence edge is 0.24 eV below one group's measured value, and the barrier for holes is 1.01 eV above one group's measured value. In the check's HfO₂ on 4H-SiC, the insulator's conduction edge over the channel's valence edge is 0.23 eV above one group's measured value, and the barrier for holes is 0.57 eV above one group's measured value. In the check's SiO₂ on 4H-SiC, the insulator's conduction edge over the channel's valence edge is 0.13 eV above one group's measured value, and the barrier for holes is 0.88 eV above one group's measured value. Nitrogen moves the valence edge, and this design may miss by another amount.", "quench_ps": 13.8, "partly_crystallised": false, "strongest_bragg_peak_of_the_cations": 0.237, "barriers_ev": {"electrons": 1.703, "holes": 1.511}, "r2scan_gap_at_one_k_point_ev": 1.959, "largest_force_left_ev_angstrom": 0.104, "structure_from_learned_potential": {"lattice_angstrom": [[9.228, 5.328, 0.0], [-9.228, 5.328, 0.0], [0.0, 0.0, 45.42]], "sites_fractional": [["Si", 0.9991, 0.4993, 0.6028], ["Si", 0.1731, 0.8326, 0.6057], ["Si", 0.9996, 0.9991, 0.6034], ["Si", 0.1677, 0.3328, 0.6021], ["Si", 0.3344, 0.6655, 0.6024], ["Si", 0.3361, 0.1674, 0.6036], ["Si", 0.4994, 0.5005, 0.6037], ["Si", 0.6656, 0.8313, 0.6051], ["Si", 0.5012, 0.0011, 0.6033], ["Si", 0.6709, 0.3352, 0.6039], ["Si", 0.8349, 0.6638, 0.6058], ["Si", 0.8311, 0.1619, 0.603], ["C", 0.1674, 0.6663, 0.5895], ["C", 0.3336, 0.9998, 0.5899], ["C", 0.1679, 0.1658, 0.5894], ["C", 0.3343, 0.4996, 0.5888], ["C", 0.5018, 0.8337, 0.5895], ["C", 0.5031, 0.3351, 0.5902], ["C", 0.6688, 0.6662, 0.591], ["C", 0.8315, 0.9965, 0.5895], ["C", 0.6674, 0.1674, 0.5896], ["C", 0.8339, 0.5006, 0.5895], ["C", 0.0031, 0.8312, 0.592], ["C", 0.9989, 0.3308, 0.5897], ["Si", 0.1668, 0.6671, 0.5481], ["Si", 0.3328, 0.9995, 0.5483], ["Si", 0.1669, 0.1664, 0.548], ["Si", 0.3337, 0.5001, 0.5476], ["Si", 0.5007, 0.8336, 0.5481], ["Si", 0.5008, 0.3339, 0.5483], ["Si", 0.6672, 0.6667, 0.5487], ["Si", 0.8324, 0.999, 0.5481], ["Si", 0.6665, 0.1667, 0.548], ["Si", 0.8331, 0.5004, 0.5481], ["Si", 0.0008, 0.8325, 0.549], ["Si", 0.9995, 0.3327, 0.5479], ["C", 0.1667, 0.5, 0.5342], ["C", 0.3333, 0.8333, 0.5342], ["C", 0.1667, 1.0, 0.5342], ["C", 0.3333, 0.3333, 0.5342], ["C", 0.5, 0.6667, 0.5342], ["C", 0.5, 0.1667, 0.5342], ["C", 0.6667, 0.5, 0.5342], ["C", 0.8333, 0.8333, 0.5342], ["C", 0.6667, 1.0, 0.5342], ["C", 0.8333, 0.3333, 0.5342], ["C", 0.0, 0.6667, 0.5342], ["C", 0.0, 0.1667, 0.5342], ["Si", 0.1667, 0.5, 0.4925], ["Si", 0.3333, 0.8333, 0.4925], ["Si", 0.1667, 1.0, 0.4925], ["Si", 0.3333, 0.3333, 0.4925], ["Si", 0.5, 0.6667, 0.4925], ["Si", 0.5, 0.1667, 0.4925], ["Si", 0.6667, 0.5, 0.4925], ["Si", 0.8333, 0.8333, 0.4925], ["Si", 0.6667, 1.0, 0.4925], ["Si", 0.8333, 0.3333, 0.4925], ["Si", 0.0, 0.6667, 0.4925], ["Si", 0.0, 0.1667, 0.4925], ["C", 0.1667, 0.6667, 0.4786], ["C", 0.3333, 0.0, 0.4786], ["C", 0.1667, 0.1667, 0.4786], ["C", 0.3333, 0.5, 0.4786], ["C", 0.5, 0.8333, 0.4786], ["C", 0.5, 0.3333, 0.4786], ["C", 0.6667, 0.6667, 0.4786], ["C", 0.8333, 0.0, 0.4786], ["C", 0.6667, 0.1667, 0.4786], ["C", 0.8333, 0.5, 0.4786], ["C", 0.0, 0.8333, 0.4786], ["C", 0.0, 0.3333, 0.4786], ["Si", 0.1667, 0.6667, 0.437], ["Si", 0.3333, 0.0, 0.437], ["Si", 0.1667, 0.1667, 0.437], ["Si", 0.3333, 0.5, 0.437], ["Si", 0.5, 0.8333, 0.437], ["Si", 0.5, 0.3333, 0.437], ["Si", 0.6667, 0.6667, 0.437], ["Si", 0.8333, 0.0, 0.437], ["Si", 0.6667, 0.1667, 0.437], ["Si", 0.8333, 0.5, 0.437], ["Si", 0.0, 0.8333, 0.437], ["Si", 0.0, 0.3333, 0.437], ["C", 1.0, 0.5, 0.4233], ["C", 0.1667, 0.8333, 0.4233], ["C", 0.0, 0.0, 0.4233], ["C", 0.1667, 0.3333, 0.4233], ["C", 0.3333, 0.6667, 0.4233], ["C", 0.3333, 0.1667, 0.4233], ["C", 0.5, 0.5, 0.4233], ["C", 0.6667, 0.8333, 0.4233], ["C", 0.5, 1.0, 0.4233], ["C", 0.6667, 0.3333, 0.4233], ["C", 0.8333, 0.6667, 0.4233], ["C", 0.8333, 0.1667, 0.4233], ["Si", 1.0, 0.5, 0.3816], ["Si", 0.1667, 0.8333, 0.3816], ["Si", 0.0, 0.0, 0.3816], ["Si", 0.1667, 0.3333, 0.3816], ["Si", 0.3333, 0.6667, 0.3816], ["Si", 0.3333, 0.1667, 0.3816], ["Si", 0.5, 0.5, 0.3816], ["Si", 0.6667, 0.8333, 0.3816], ["Si", 0.5, 1.0, 0.3816], ["Si", 0.6667, 0.3333, 0.3816], ["Si", 0.8333, 0.6667, 0.3816], ["Si", 0.8333, 0.1667, 0.3816], ["C", 0.1667, 0.6667, 0.3677], ["C", 0.3333, 0.0, 0.3677], ["C", 0.1667, 0.1667, 0.3677], ["C", 0.3333, 0.5, 0.3677], ["C", 0.5, 0.8333, 0.3677], ["C", 0.5, 0.3333, 0.3677], ["C", 0.6667, 0.6667, 0.3677], ["C", 0.8333, 0.0, 0.3677], ["C", 0.6667, 0.1667, 0.3677], ["C", 0.8333, 0.5, 0.3677], ["C", 0.0, 0.8333, 0.3677], ["C", 0.0, 0.3333, 0.3677], ["H", 0.1667, 0.6667, 0.3442], ["H", 0.3333, 0.0, 0.3442], ["H", 0.1667, 0.1667, 0.3442], ["H", 0.3333, 0.5, 0.3442], ["H", 0.5, 0.8333, 0.3442], ["H", 0.5, 0.3333, 0.3442], ["H", 0.6667, 0.6667, 0.3442], ["H", 0.8333, 0.0, 0.3442], ["H", 0.6667, 0.1667, 0.3442], ["H", 0.8333, 0.5, 0.3442], ["H", 0.0, 0.8333, 0.3442], ["H", 0.0, 0.3333, 0.3442], ["Si", 0.0012, 0.5065, 0.0002], ["Si", 0.165, 0.8374, 0.0013], ["Si", 0.9939, 0.0078, 0.0002], ["Si", 0.1638, 0.3377, 0.003], ["Si", 0.3302, 0.6708, 0.002], ["Si", 0.3218, 0.1689, 0.9996], ["Si", 0.497, 0.5082, 0.9993], ["Si", 0.6663, 0.839, 0.0008], ["Si", 0.497, 0.0066, 0.0014], ["Si", 0.6632, 0.3362, 0.0003], ["Si", 0.8358, 0.6749, 0.9965], ["Si", 0.8257, 0.1709, 0.0009], ["C", 0.165, 0.6709, 0.0155], ["C", 0.3299, 0.0054, 0.0137], ["C", 0.1607, 0.1689, 0.0157], ["C", 0.3318, 0.5056, 0.0148], ["C", 0.4985, 0.8375, 0.0136], ["C", 0.4947, 0.3373, 0.0119], ["C", 0.6679, 0.6717, 0.0127], ["C", 0.8288, 0.0046, 0.0146], ["C", 0.6628, 0.1715, 0.0156], ["C", 0.8321, 0.5058, 0.012], ["C", 0.9981, 0.8399, 0.0126], ["C", 0.995, 0.3372, 0.0138], ["Si", 0.1663, 0.667, 0.0563], ["Si", 0.3327, 0.0013, 0.0555], ["Si", 0.1656, 0.1662, 0.0562], ["Si", 0.3335, 0.501, 0.056], ["Si", 0.5, 0.834, 0.0557], ["Si", 0.4989, 0.3339, 0.0548], ["Si", 0.6676, 0.6675, 0.0549], ["Si", 0.8328, 0.0007, 0.0559], ["Si", 0.6663, 0.1676, 0.0562], ["Si", 0.8332, 0.5014, 0.0547], ["Si", 0.9992, 0.8343, 0.0549], ["Si", 0.9987, 0.3339, 0.0556], ["C", 0.1667, 0.5, 0.0692], ["C", 0.3333, 0.8333, 0.0692], ["C", 0.1667, 1.0, 0.0692], ["C", 0.3333, 0.3333, 0.0692], ["C", 0.5, 0.6667, 0.0692], ["C", 0.5, 0.1667, 0.0692], ["C", 0.6667, 0.5, 0.0692], ["C", 0.8333, 0.8333, 0.0692], ["C", 0.6667, 1.0, 0.0692], ["C", 0.8333, 0.3333, 0.0692], ["C", 0.0, 0.6667, 0.0692], ["C", 0.0, 0.1667, 0.0692], ["Si", 0.1667, 0.5, 0.1109], ["Si", 0.3333, 0.8333, 0.1109], ["Si", 0.1667, 1.0, 0.1109], ["Si", 0.3333, 0.3333, 0.1109], ["Si", 0.5, 0.6667, 0.1109], ["Si", 0.5, 0.1667, 0.1109], ["Si", 0.6667, 0.5, 0.1109], ["Si", 0.8333, 0.8333, 0.1109], ["Si", 0.6667, 1.0, 0.1109], ["Si", 0.8333, 0.3333, 0.1109], ["Si", 0.0, 0.6667, 0.1109], ["Si", 0.0, 0.1667, 0.1109], ["C", 0.1667, 0.6667, 0.1248], ["C", 0.3333, 0.0, 0.1248], ["C", 0.1667, 0.1667, 0.1248], ["C", 0.3333, 0.5, 0.1248], ["C", 0.5, 0.8333, 0.1248], ["C", 0.5, 0.3333, 0.1248], ["C", 0.6667, 0.6667, 0.1248], ["C", 0.8333, 0.0, 0.1248], ["C", 0.6667, 0.1667, 0.1248], ["C", 0.8333, 0.5, 0.1248], ["C", 0.0, 0.8333, 0.1248], ["C", 0.0, 0.3333, 0.1248], ["Si", 0.1667, 0.6667, 0.1663], ["Si", 0.3333, 0.0, 0.1663], ["Si", 0.1667, 0.1667, 0.1663], ["Si", 0.3333, 0.5, 0.1663], ["Si", 0.5, 0.8333, 0.1663], ["Si", 0.5, 0.3333, 0.1663], ["Si", 0.6667, 0.6667, 0.1663], ["Si", 0.8333, 0.0, 0.1663], ["Si", 0.6667, 0.1667, 0.1663], ["Si", 0.8333, 0.5, 0.1663], ["Si", 0.0, 0.8333, 0.1663], ["Si", 0.0, 0.3333, 0.1663], ["C", 1.0, 0.5, 0.18], ["C", 0.1667, 0.8333, 0.18], ["C", 0.0, 0.0, 0.18], ["C", 0.1667, 0.3333, 0.18], ["C", 0.3333, 0.6667, 0.18], ["C", 0.3333, 0.1667, 0.18], ["C", 0.5, 0.5, 0.18], ["C", 0.6667, 0.8333, 0.18], ["C", 0.5, 1.0, 0.18], ["C", 0.6667, 0.3333, 0.18], ["C", 0.8333, 0.6667, 0.18], ["C", 0.8333, 0.1667, 0.18], ["Si", 1.0, 0.5, 0.2217], ["Si", 0.1667, 0.8333, 0.2217], ["Si", 0.0, 0.0, 0.2217], ["Si", 0.1667, 0.3333, 0.2217], ["Si", 0.3333, 0.6667, 0.2217], ["Si", 0.3333, 0.1667, 0.2217], ["Si", 0.5, 0.5, 0.2217], ["Si", 0.6667, 0.8333, 0.2217], ["Si", 0.5, 1.0, 0.2217], ["Si", 0.6667, 0.3333, 0.2217], ["Si", 0.8333, 0.6667, 0.2217], ["Si", 0.8333, 0.1667, 0.2217], ["C", 0.1667, 0.6667, 0.2356], ["C", 0.3333, 0.0, 0.2356], ["C", 0.1667, 0.1667, 0.2356], ["C", 0.3333, 0.5, 0.2356], ["C", 0.5, 0.8333, 0.2356], ["C", 0.5, 0.3333, 0.2356], ["C", 0.6667, 0.6667, 0.2356], ["C", 0.8333, 0.0, 0.2356], ["C", 0.6667, 0.1667, 0.2356], ["C", 0.8333, 0.5, 0.2356], ["C", 0.0, 0.8333, 0.2356], ["C", 0.0, 0.3333, 0.2356], ["H", 0.1667, 0.6667, 0.2592], ["H", 0.3333, 0.0, 0.2592], ["H", 0.1667, 0.1667, 0.2592], ["H", 0.3333, 0.5, 0.2592], ["H", 0.5, 0.8333, 0.2592], ["H", 0.5, 0.3333, 0.2592], ["H", 0.6667, 0.6667, 0.2592], ["H", 0.8333, 0.0, 0.2592], ["H", 0.6667, 0.1667, 0.2592], ["H", 0.8333, 0.5, 0.2592], ["H", 0.0, 0.8333, 0.2592], ["H", 0.0, 0.3333, 0.2592], ["O", 0.1575, 0.237, 0.9179], ["Si", 0.2153, 0.8025, 0.84], ["Hf", 0.6589, 0.1602, 0.6654], ["Si", 0.6456, 0.1646, 0.9503], ["Si", 0.8215, 0.1386, 0.7283], ["O", 0.8837, 0.0153, 0.8009], ["O", 0.5051, 0.0247, 0.9656], ["O", 0.0164, 0.5526, 0.6948], ["O", 0.6317, 0.4087, 0.7389], ["O", 0.0472, 0.9511, 0.9024], ["O", 0.6787, 0.7056, 0.9121], ["O", 0.7482, 0.9859, 0.7463], ["O", 0.1656, 0.901, 0.8577], ["O", 0.3214, 0.5608, 0.9067], ["O", 0.1706, 0.8191, 0.9655], ["Si", 0.6145, 0.2467, 0.7292], ["O", 0.2046, 0.831, 0.6423], ["N", 0.4094, 0.8075, 0.6891], ["Si", 0.1504, 0.1865, 0.9506], ["O", 0.6098, 0.8179, 0.8537], ["O", 0.6936, 0.3276, 0.6945], ["O", 0.6297, 0.5494, 0.847], ["O", 0.9447, 0.3084, 0.8096], ["Si", 0.8199, 0.0184, 0.9481], ["Hf", 0.1678, 0.1825, 0.7304], ["O", 0.344, 0.1832, 0.6393], ["O", 0.3929, 0.316, 0.7096], ["O", 0.4736, 0.8776, 0.7515], ["O", 0.9911, 0.199, 0.7339], ["Hf", 0.4973, 0.6747, 0.669], ["Hf", 0.1276, 0.4817, 0.668], ["O", 0.3117, 0.8841, 0.8118], ["O", 0.3032, 0.6003, 0.8065], ["Hf", 0.0842, 0.6596, 0.733], ["O", 0.0337, 0.5326, 0.9643], ["N", 0.2352, 0.1915, 0.8633], ["Si", 0.6214, 0.924, 0.7698], ["N", 0.9827, 0.0362, 0.9619], ["Hf", 0.5105, 0.6719, 0.9326], ["O", 0.9858, 0.605, 0.7715], ["Si", 0.1736, 0.6796, 0.9517], ["O", 0.9225, 0.7051, 0.7144], ["Hf", 0.4675, 0.0688, 0.7935], ["O", 0.3212, 0.6785, 0.965], ["O", 0.8525, 0.6906, 0.9608], ["O", 0.9891, 0.0036, 0.6385], ["Hf", 0.4478, 0.3392, 0.8443], ["O", 0.6847, 0.3347, 0.6402], ["Si", 0.8129, 0.8425, 0.791], ["O", 0.8154, 0.1454, 0.6394], ["Si", 0.3156, 0.7089, 0.8964], ["O", 0.9963, 0.4987, 0.6384], ["O", 0.63, 0.792, 0.7887], ["Si", 0.9022, 0.3193, 0.8469], ["O", 0.3285, 0.0582, 0.9022], ["O", 0.2433, 0.3052, 0.7656], ["O", 0.8903, 0.6528, 0.8862], ["O", 0.1842, 0.5531, 0.7548], ["Hf", 0.0864, 0.5315, 0.7951], ["O", 0.8219, 0.4117, 0.8454], ["O", 0.0861, 0.9775, 0.7383], ["O", 0.8731, 0.9171, 0.7007], ["Si", 0.5425, 0.4672, 0.7202], ["Hf", 0.3232, 0.3174, 0.6659], ["O", 0.5162, 0.0421, 0.8669], ["Hf", 0.6579, 0.9811, 0.8782], ["O", 0.76, 0.24, 0.741], ["N", 0.4943, 0.9964, 0.6415], ["O", 0.8413, 0.8048, 0.7585], ["O", 0.2512, 0.8548, 0.7288], ["Hf", 0.8174, 0.5435, 0.6787], ["O", 0.5352, 0.3015, 0.8797], ["Si", 0.816, 0.1144, 0.8125], ["O", 0.3163, 0.4949, 0.6856], ["Hf", 0.3552, 0.5094, 0.7692], ["O", 0.4819, 0.2173, 0.8181], ["O", 0.2928, 0.7382, 0.8629], ["O", 0.1841, 0.6991, 0.9168], ["O", 0.367, 0.4827, 0.8568], ["Si", 0.1899, 0.0312, 0.8808], ["Hf", 0.8844, 0.7676, 0.9179], ["O", 0.4868, 0.1546, 0.7551], ["O", 0.28, 0.1598, 0.9642], ["O", 0.6797, 0.8573, 0.9635], ["Hf", 0.4951, 0.64, 0.8297], ["O", 0.1752, 0.3405, 0.6384], ["Hf", 0.9347, 0.0853, 0.6716], ["O", 0.6524, 0.816, 0.6414], ["O", 0.6175, 0.1558, 0.9155], ["O", 0.5015, 0.5741, 0.7375], ["O", 0.7577, 0.0855, 0.6948], ["O", 0.8352, 0.648, 0.642], ["Si", 0.926, 0.8533, 0.7267], ["O", 0.1443, 0.1614, 0.686], ["O", 0.8456, 0.7597, 0.8162], ["O", 0.7922, 0.0032, 0.9137], ["Si", 0.3559, 0.8354, 0.6543], ["O", 0.4763, 0.8263, 0.9096], ["N", 0.7953, 0.153, 0.9628], ["Si", 0.4951, 0.1433, 0.8904], ["O", 0.0457, 0.388, 0.8669], ["O", 0.1675, 0.3304, 0.9677], ["Hf", 0.1975, 0.3461, 0.881], ["O", 0.998, 0.2951, 0.6815], ["O", 0.4679, 0.4829, 0.8017], ["Hf", 0.8376, 0.6078, 0.8449], ["O", 0.4821, 0.5007, 0.6403], ["N", 0.6527, 0.0528, 0.7958], ["O", 0.493, 0.5348, 0.9642], ["N", 0.8102, 0.1366, 0.8497], ["O", 0.5173, 0.0822, 0.7071], ["N", 0.3374, 0.6738, 0.6405], ["Si", 0.4163, 0.9097, 0.7186], ["O", 0.6612, 0.3128, 0.9645], ["O", 0.6331, 0.5599, 0.6909], ["O", 0.0679, 0.6548, 0.8291]]}, "structure_after_r2scan": {"lattice_angstrom": [[9.228, 5.328, 0.0], [-9.228, 5.328, 0.0], [0.0, 0.0, 45.42]], "sites_fractional": [["Si", 0.9996, 0.4971, 0.6029], ["Si", 0.1734, 0.8302, 0.6052], ["Si", 0.0002, 0.9969, 0.6027], ["Si", 0.1689, 0.3304, 0.6016], ["Si", 0.3348, 0.6628, 0.6019], ["Si", 0.3361, 0.1648, 0.6028], ["Si", 0.5, 0.4981, 0.6031], ["Si", 0.6663, 0.8286, 0.6044], ["Si", 0.5009, 0.9981, 0.6031], ["Si", 0.672, 0.3325, 0.604], ["Si", 0.8352, 0.6612, 0.6054], ["Si", 0.8318, 0.1589, 0.6027], ["C", 0.1672, 0.6635, 0.5893], ["C", 0.334, 0.9976, 0.5896], ["C", 0.1682, 0.1635, 0.589], ["C", 0.3349, 0.4975, 0.5884], ["C", 0.5021, 0.8316, 0.5892], ["C", 0.5042, 0.333, 0.5901], ["C", 0.6693, 0.6639, 0.5907], ["C", 0.8322, 0.9943, 0.5892], ["C", 0.6678, 0.1649, 0.5896], ["C", 0.8346, 0.498, 0.5894], ["C", 0.0035, 0.8291, 0.5917], ["C", 0.9995, 0.3289, 0.5898], ["Si", 0.1666, 0.6665, 0.548], ["Si", 0.3329, 0.9992, 0.5481], ["Si", 0.1669, 0.166, 0.5478], ["Si", 0.3338, 0.4998, 0.5475], ["Si", 0.5007, 0.8333, 0.548], ["Si", 0.5012, 0.3337, 0.5483], ["Si", 0.6674, 0.6662, 0.5486], ["Si", 0.8324, 0.9986, 0.548], ["Si", 0.6665, 0.1663, 0.548], ["Si", 0.8332, 0.4998, 0.5481], ["Si", 0.0009, 0.8321, 0.5489], ["Si", 0.9996, 0.3324, 0.548], ["C", 0.1667, 0.5, 0.5342], ["C", 0.3333, 0.8333, 0.5342], ["C", 0.1667, 1.0, 0.5342], ["C", 0.3333, 0.3333, 0.5342], ["C", 0.5, 0.6667, 0.5342], ["C", 0.5, 0.1667, 0.5342], ["C", 0.6667, 0.5, 0.5342], ["C", 0.8333, 0.8333, 0.5342], ["C", 0.6667, 1.0, 0.5342], ["C", 0.8333, 0.3333, 0.5342], ["C", 0.0, 0.6667, 0.5342], ["C", 0.0, 0.1667, 0.5342], ["Si", 0.1667, 0.5, 0.4925], ["Si", 0.3333, 0.8333, 0.4925], ["Si", 0.1667, 1.0, 0.4925], ["Si", 0.3333, 0.3333, 0.4925], ["Si", 0.5, 0.6667, 0.4925], ["Si", 0.5, 0.1667, 0.4925], ["Si", 0.6667, 0.5, 0.4925], ["Si", 0.8333, 0.8333, 0.4925], ["Si", 0.6667, 1.0, 0.4925], ["Si", 0.8333, 0.3333, 0.4925], ["Si", 0.0, 0.6667, 0.4925], ["Si", 0.0, 0.1667, 0.4925], ["C", 0.1667, 0.6667, 0.4786], ["C", 0.3333, 0.0, 0.4786], ["C", 0.1667, 0.1667, 0.4786], ["C", 0.3333, 0.5, 0.4786], ["C", 0.5, 0.8333, 0.4786], ["C", 0.5, 0.3333, 0.4786], ["C", 0.6667, 0.6667, 0.4786], ["C", 0.8333, 0.0, 0.4786], ["C", 0.6667, 0.1667, 0.4786], ["C", 0.8333, 0.5, 0.4786], ["C", 0.0, 0.8333, 0.4786], ["C", 0.0, 0.3333, 0.4786], ["Si", 0.1667, 0.6667, 0.437], ["Si", 0.3333, 0.0, 0.437], ["Si", 0.1667, 0.1667, 0.437], ["Si", 0.3333, 0.5, 0.437], ["Si", 0.5, 0.8333, 0.437], ["Si", 0.5, 0.3333, 0.437], ["Si", 0.6667, 0.6667, 0.437], ["Si", 0.8333, 0.0, 0.437], ["Si", 0.6667, 0.1667, 0.437], ["Si", 0.8333, 0.5, 0.437], ["Si", 0.0, 0.8333, 0.437], ["Si", 0.0, 0.3333, 0.437], ["C", 1.0, 0.5, 0.4233], ["C", 0.1667, 0.8333, 0.4233], ["C", 0.0, 0.0, 0.4233], ["C", 0.1667, 0.3333, 0.4233], ["C", 0.3333, 0.6667, 0.4233], ["C", 0.3333, 0.1667, 0.4233], ["C", 0.5, 0.5, 0.4233], ["C", 0.6667, 0.8333, 0.4233], ["C", 0.5, 1.0, 0.4233], ["C", 0.6667, 0.3333, 0.4233], ["C", 0.8333, 0.6667, 0.4233], ["C", 0.8333, 0.1667, 0.4233], ["Si", 1.0, 0.5, 0.3816], ["Si", 0.1667, 0.8333, 0.3816], ["Si", 0.0, 0.0, 0.3816], ["Si", 0.1667, 0.3333, 0.3816], ["Si", 0.3333, 0.6667, 0.3816], ["Si", 0.3333, 0.1667, 0.3816], ["Si", 0.5, 0.5, 0.3816], ["Si", 0.6667, 0.8333, 0.3816], ["Si", 0.5, 1.0, 0.3816], ["Si", 0.6667, 0.3333, 0.3816], ["Si", 0.8333, 0.6667, 0.3816], ["Si", 0.8333, 0.1667, 0.3816], ["C", 0.1667, 0.6667, 0.3677], ["C", 0.3333, 0.0, 0.3677], ["C", 0.1667, 0.1667, 0.3677], ["C", 0.3333, 0.5, 0.3677], ["C", 0.5, 0.8333, 0.3677], ["C", 0.5, 0.3333, 0.3677], ["C", 0.6667, 0.6667, 0.3677], ["C", 0.8333, 0.0, 0.3677], ["C", 0.6667, 0.1667, 0.3677], ["C", 0.8333, 0.5, 0.3677], ["C", 0.0, 0.8333, 0.3677], ["C", 0.0, 0.3333, 0.3677], ["H", 0.1667, 0.6667, 0.3442], ["H", 0.3333, 0.0, 0.3442], ["H", 0.1667, 0.1667, 0.3442], ["H", 0.3333, 0.5, 0.3442], ["H", 0.5, 0.8333, 0.3442], ["H", 0.5, 0.3333, 0.3442], ["H", 0.6667, 0.6667, 0.3442], ["H", 0.8333, 0.0, 0.3442], ["H", 0.6667, 0.1667, 0.3442], ["H", 0.8333, 0.5, 0.3442], ["H", 0.0, 0.8333, 0.3442], ["H", 0.0, 0.3333, 0.3442], ["Si", 0.002, 0.5045, 0.9998], ["Si", 0.1661, 0.8354, 0.0007], ["Si", 0.9956, 0.0053, 0.0001], ["Si", 0.1651, 0.3361, 0.0022], ["Si", 0.3315, 0.6689, 0.0018], ["Si", 0.324, 0.1672, 0.9995], ["Si", 0.4982, 0.5054, 0.9991], ["Si", 0.6672, 0.8368, 0.0007], ["Si", 0.4977, 0.0046, 0.001], ["Si", 0.6645, 0.3341, 0.9998], ["Si", 0.8364, 0.6725, 0.9962], ["Si", 0.8273, 0.1688, 0.0005], ["C", 0.166, 0.6694, 0.0152], ["C", 0.3307, 0.0033, 0.0135], ["C", 0.1623, 0.1679, 0.0154], ["C", 0.3326, 0.5035, 0.0145], ["C", 0.4996, 0.8362, 0.0134], ["C", 0.4965, 0.3354, 0.0119], ["C", 0.6685, 0.6698, 0.0126], ["C", 0.8301, 0.0027, 0.0144], ["C", 0.6641, 0.1698, 0.0153], ["C", 0.8328, 0.5037, 0.0117], ["C", 0.9994, 0.8378, 0.0125], ["C", 0.9966, 0.3357, 0.0135], ["Si", 0.1664, 0.6668, 0.056], ["Si", 0.3327, 0.0008, 0.0554], ["Si", 0.1657, 0.1661, 0.056], ["Si", 0.3334, 0.5006, 0.0558], ["Si", 0.5002, 0.8338, 0.0555], ["Si", 0.4991, 0.3335, 0.0547], ["Si", 0.6676, 0.6671, 0.0548], ["Si", 0.8329, 0.0004, 0.0557], ["Si", 0.6664, 0.1673, 0.056], ["Si", 0.8333, 0.501, 0.0545], ["Si", 0.9996, 0.834, 0.0548], ["Si", 0.9988, 0.3336, 0.0554], ["C", 0.1667, 0.5, 0.0692], ["C", 0.3333, 0.8333, 0.0692], ["C", 0.1667, 1.0, 0.0692], ["C", 0.3333, 0.3333, 0.0692], ["C", 0.5, 0.6667, 0.0692], ["C", 0.5, 0.1667, 0.0692], ["C", 0.6667, 0.5, 0.0692], ["C", 0.8333, 0.8333, 0.0692], ["C", 0.6667, 1.0, 0.0692], ["C", 0.8333, 0.3333, 0.0692], ["C", 0.0, 0.6667, 0.0692], ["C", 0.0, 0.1667, 0.0692], ["Si", 0.1667, 0.5, 0.1109], ["Si", 0.3333, 0.8333, 0.1109], ["Si", 0.1667, 1.0, 0.1109], ["Si", 0.3333, 0.3333, 0.1109], ["Si", 0.5, 0.6667, 0.1109], ["Si", 0.5, 0.1667, 0.1109], ["Si", 0.6667, 0.5, 0.1109], ["Si", 0.8333, 0.8333, 0.1109], ["Si", 0.6667, 1.0, 0.1109], ["Si", 0.8333, 0.3333, 0.1109], ["Si", 0.0, 0.6667, 0.1109], ["Si", 0.0, 0.1667, 0.1109], ["C", 0.1667, 0.6667, 0.1248], ["C", 0.3333, 0.0, 0.1248], ["C", 0.1667, 0.1667, 0.1248], ["C", 0.3333, 0.5, 0.1248], ["C", 0.5, 0.8333, 0.1248], ["C", 0.5, 0.3333, 0.1248], ["C", 0.6667, 0.6667, 0.1248], ["C", 0.8333, 0.0, 0.1248], ["C", 0.6667, 0.1667, 0.1248], ["C", 0.8333, 0.5, 0.1248], ["C", 0.0, 0.8333, 0.1248], ["C", 0.0, 0.3333, 0.1248], ["Si", 0.1667, 0.6667, 0.1663], ["Si", 0.3333, 0.0, 0.1663], ["Si", 0.1667, 0.1667, 0.1663], ["Si", 0.3333, 0.5, 0.1663], ["Si", 0.5, 0.8333, 0.1663], ["Si", 0.5, 0.3333, 0.1663], ["Si", 0.6667, 0.6667, 0.1663], ["Si", 0.8333, 0.0, 0.1663], ["Si", 0.6667, 0.1667, 0.1663], ["Si", 0.8333, 0.5, 0.1663], ["Si", 0.0, 0.8333, 0.1663], ["Si", 0.0, 0.3333, 0.1663], ["C", 1.0, 0.5, 0.18], ["C", 0.1667, 0.8333, 0.18], ["C", 0.0, 0.0, 0.18], ["C", 0.1667, 0.3333, 0.18], ["C", 0.3333, 0.6667, 0.18], ["C", 0.3333, 0.1667, 0.18], ["C", 0.5, 0.5, 0.18], ["C", 0.6667, 0.8333, 0.18], ["C", 0.5, 1.0, 0.18], ["C", 0.6667, 0.3333, 0.18], ["C", 0.8333, 0.6667, 0.18], ["C", 0.8333, 0.1667, 0.18], ["Si", 1.0, 0.5, 0.2217], ["Si", 0.1667, 0.8333, 0.2217], ["Si", 0.0, 0.0, 0.2217], ["Si", 0.1667, 0.3333, 0.2217], ["Si", 0.3333, 0.6667, 0.2217], ["Si", 0.3333, 0.1667, 0.2217], ["Si", 0.5, 0.5, 0.2217], ["Si", 0.6667, 0.8333, 0.2217], ["Si", 0.5, 1.0, 0.2217], ["Si", 0.6667, 0.3333, 0.2217], ["Si", 0.8333, 0.6667, 0.2217], ["Si", 0.8333, 0.1667, 0.2217], ["C", 0.1667, 0.6667, 0.2356], ["C", 0.3333, 0.0, 0.2356], ["C", 0.1667, 0.1667, 0.2356], ["C", 0.3333, 0.5, 0.2356], ["C", 0.5, 0.8333, 0.2356], ["C", 0.5, 0.3333, 0.2356], ["C", 0.6667, 0.6667, 0.2356], ["C", 0.8333, 0.0, 0.2356], ["C", 0.6667, 0.1667, 0.2356], ["C", 0.8333, 0.5, 0.2356], ["C", 0.0, 0.8333, 0.2356], ["C", 0.0, 0.3333, 0.2356], ["H", 0.1667, 0.6667, 0.2592], ["H", 0.3333, 0.0, 0.2592], ["H", 0.1667, 0.1667, 0.2592], ["H", 0.3333, 0.5, 0.2592], ["H", 0.5, 0.8333, 0.2592], ["H", 0.5, 0.3333, 0.2592], ["H", 0.6667, 0.6667, 0.2592], ["H", 0.8333, 0.0, 0.2592], ["H", 0.6667, 0.1667, 0.2592], ["H", 0.8333, 0.5, 0.2592], ["H", 0.0, 0.8333, 0.2592], ["H", 0.0, 0.3333, 0.2592], ["O", 0.163, 0.2258, 0.9174], ["Si", 0.22, 0.7903, 0.84], ["Hf", 0.6621, 0.1495, 0.6654], ["Si", 0.6484, 0.1609, 0.9503], ["Si", 0.8224, 0.1207, 0.728], ["O", 0.8891, 0.9993, 0.8003], ["O", 0.5063, 0.0223, 0.9652], ["O", 0.0206, 0.539, 0.695], ["O", 0.631, 0.3888, 0.7392], ["O", 0.0505, 0.9405, 0.9009], ["O", 0.6803, 0.6983, 0.9111], ["O", 0.7518, 0.9686, 0.7459], ["O", 0.1731, 0.8927, 0.8569], ["O", 0.3274, 0.5538, 0.9067], ["O", 0.1718, 0.8154, 0.9648], ["Si", 0.6179, 0.2297, 0.7297], ["O", 0.2055, 0.8266, 0.6416], ["N", 0.4093, 0.7986, 0.6883], ["Si", 0.1538, 0.182, 0.9506], ["O", 0.616, 0.8092, 0.8525], ["O", 0.7004, 0.3134, 0.6949], ["O", 0.6375, 0.5387, 0.8453], ["O", 0.9465, 0.2897, 0.8086], ["Si", 0.8234, 0.0139, 0.9481], ["Hf", 0.1731, 0.1673, 0.7293], ["O", 0.344, 0.1781, 0.6384], ["O", 0.396, 0.3016, 0.7086], ["O", 0.4789, 0.8571, 0.7506], ["O", 0.9928, 0.179, 0.7309], ["Hf", 0.4983, 0.6687, 0.6682], ["Hf", 0.1299, 0.4732, 0.6678], ["O", 0.3168, 0.8677, 0.8114], ["O", 0.3077, 0.5869, 0.8063], ["Hf", 0.0829, 0.6441, 0.7333], ["O", 0.0345, 0.5288, 0.9639], ["N", 0.2404, 0.1817, 0.8621], ["Si", 0.6257, 0.9062, 0.7696], ["N", 0.9861, 0.0328, 0.9616], ["Hf", 0.5164, 0.6672, 0.9329], ["O", 0.9856, 0.5861, 0.772], ["Si", 0.1757, 0.6754, 0.9516], ["O", 0.9263, 0.69, 0.7138], ["Hf", 0.4744, 0.054, 0.7946], ["O", 0.323, 0.6749, 0.9647], ["O", 0.8525, 0.6872, 0.9605], ["O", 0.9907, 0.9998, 0.6378], ["Hf", 0.4547, 0.3286, 0.8436], ["O", 0.6887, 0.3304, 0.6406], ["Si", 0.8196, 0.8266, 0.7905], ["O", 0.8143, 0.1373, 0.6389], ["Si", 0.3195, 0.7002, 0.8967], ["O", 0.9965, 0.4955, 0.6388], ["O", 0.636, 0.7743, 0.7882], ["Si", 0.9068, 0.3039, 0.846], ["O", 0.3347, 0.0486, 0.9013], ["O", 0.2448, 0.2922, 0.7642], ["O", 0.8924, 0.6436, 0.8862], ["O", 0.1853, 0.537, 0.755], ["Hf", 0.0889, 0.5162, 0.7952], ["O", 0.8292, 0.3991, 0.8439], ["O", 0.0914, 0.9623, 0.7363], ["O", 0.8746, 0.8994, 0.6996], ["Si", 0.5469, 0.4505, 0.7198], ["Hf", 0.3261, 0.3111, 0.6654], ["O", 0.5242, 0.0324, 0.8665], ["Hf", 0.6628, 0.9679, 0.8779], ["O", 0.764, 0.2232, 0.7411], ["N", 0.4945, 0.9911, 0.6412], ["O", 0.8475, 0.7906, 0.7578], ["O", 0.2533, 0.8376, 0.7294], ["Hf", 0.8212, 0.526, 0.6763], ["O", 0.5443, 0.2916, 0.8786], ["Si", 0.821, 0.0976, 0.8122], ["O", 0.3191, 0.4874, 0.6851], ["Hf", 0.3582, 0.4951, 0.7688], ["O", 0.4902, 0.2068, 0.8177], ["O", 0.298, 0.7267, 0.8629], ["O", 0.1871, 0.6908, 0.9166], ["O", 0.376, 0.472, 0.8574], ["Si", 0.1958, 0.0221, 0.8801], ["Hf", 0.8869, 0.7608, 0.9174], ["O", 0.4915, 0.1349, 0.7558], ["O", 0.284, 0.1573, 0.9641], ["O", 0.682, 0.853, 0.9632], ["Hf", 0.4976, 0.627, 0.8295], ["O", 0.1802, 0.3374, 0.6377], ["Hf", 0.9361, 0.0731, 0.6718], ["O", 0.6528, 0.8116, 0.6407], ["O", 0.6237, 0.1497, 0.9153], ["O", 0.505, 0.557, 0.737], ["O", 0.7567, 0.0689, 0.6945], ["O", 0.8348, 0.6421, 0.6414], ["Si", 0.9291, 0.8376, 0.7258], ["O", 0.1473, 0.1536, 0.6851], ["O", 0.8576, 0.7458, 0.8153], ["O", 0.7988, 0.9937, 0.9136], ["Si", 0.3555, 0.8302, 0.6541], ["O", 0.4805, 0.8194, 0.9094], ["N", 0.7969, 0.1482, 0.9622], ["Si", 0.502, 0.1337, 0.89], ["O", 0.0556, 0.3759, 0.8644], ["O", 0.1684, 0.3265, 0.9668], ["Hf", 0.2049, 0.3362, 0.8807], ["O", 0.9962, 0.2841, 0.6794], ["O", 0.4668, 0.4661, 0.8017], ["Hf", 0.8442, 0.5949, 0.8447], ["O", 0.4826, 0.4981, 0.6396], ["N", 0.6573, 0.0345, 0.7955], ["O", 0.4966, 0.5278, 0.9638], ["N", 0.8153, 0.1218, 0.8492], ["O", 0.5184, 0.0681, 0.7074], ["N", 0.3381, 0.6691, 0.6399], ["Si", 0.4182, 0.8949, 0.719], ["O", 0.6642, 0.3101, 0.9639], ["O", 0.6367, 0.5378, 0.6901], ["O", 0.0732, 0.6434, 0.8291]]}, "definitions": "The barrier for holes is the channel's valence edge less the insulator's, and that for electrons is the insulator's conduction edge less the channel's. By our own rule, the glass's valence edge passes over one filled level for every 20 anions, which in oxides usually puts it 0.2 to 0.7 eV under the highest, and with nitrogen can put it further. Its conduction edge passes over up to as many empty levels that are spread over fewer than ten atoms.", "run_times": ["r²SCAN and HSE06 on the channel's crystal (8 atoms): 8 s on 16 vCPUs (Intel Xeon).", "melt, quench and vibrations of the glass with PET-MAD, 6 runs (110 atoms): 925 to 1,493 s each on 4 vCPUs (Intel Xeon).", "r²SCAN relaxation of the glass in the DFT code, 6 runs (110 atoms): 160 to 501 s each on 16 vCPUs (AMD EPYC).", "levels of the glass in the DFT code, once with HSE06 and twice with dielectric-dependent PBE0, 6 runs (110 atoms): 530 to 707 s each on 16 vCPUs (AMD EPYC, Intel Xeon).", "melt and quench of the insulator on the channel with PET-MAD, 10 runs (284 atoms): 623 to 2,651 s each on 16 vCPUs (AMD EPYC, Intel Xeon).", "r²SCAN relaxation of the stack in the DFT code, 10 runs (380 atoms): 234 to 429 s each on 16 vCPUs (AMD EPYC, Intel Xeon)."]}